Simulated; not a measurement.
{"formula": "SiC", "space_group": "P3m1", "property": "refractive index and optical absorption", "method": {"name": "r²SCAN by independent particles, moved to HSE06's gap, without excitons, local fields, phonons or spin–orbit coupling", "program": "our DFT code", "known_error": "In our tests on 54 crystals with direct gaps over 1.2 eV, it missed the refractive index measured below the gap by 3% on average, while Abbe numbers were about a quarter too high, and absorption near the edge was often only half the measured."}, "notes": ["The onsets share the error of HSE06's gap. In our tests on 150 semiconductors to which it gave 1 to 4 eV, HSE06 missed the measured gap by 0.3 eV on average, and was up to about 1 eV too narrow in ionic ones.", "The remaining notes are on the crystal's structure and ground state.", "The gap in r²SCAN is typically 20 to 30% too narrow, by our tests."], "caution": "The crystal's structure or ground state is in some doubt; see the notes after the results.", "values": {"refractive_index_at_long_wavelengths": 2.5, "electronic_permittivity": 6.25, "refractive_index_at_589_nm": 2.57, "refractive_index_at_589_nm_by_polarisation": {"across c": 2.55, "along c": 2.6}, "birefringence_at_long_wavelengths": 0.04, "birefringence_at_589_nm": 0.048, "abbe_number": 31, "onset_of_direct_absorption_at_1_per_μm_eV": 4.72, "onset_above_band_gap_eV": 1.83, "onset_of_direct_absorption_at_10_per_μm_eV": 5.41, "direct_absorption_at_589_nm_per_μm": 0, "efficiency_of_an_ideal_solar_cell_0.5_μm_thick_by_direct_absorption_percent": 0.0}, "measured": ["Measured on SiC (phase not stated): electronic permittivity 6.52 (300 K).", "Measured on SiC (F-43m): electronic permittivity 6.52.", "Measured on SiC (phase not stated): electronic permittivity 6.7 (table mostly at 300 K).", "Measured on SiC (phase not stated): refractive index 2.68 (average index).", "Measured on SiC (6H, P63mc): refractive index 2.6411 (at 616 nm, in the basal plane, prism).", "Measured on SiC (moissanite, P63mc): refractive index 2.654 (single crystal, at 755 nm, along c).", "Measured on SiC (phase not stated): refractive index 2.654.", "Measured on SiC (6H, P63mc): refractive index 2.55 (in the basal plane, 300 K, infrared).", "Measured on SiC (α, P63mc): refractive index 2.654 (in the basal plane, 298 K).", "Measured on SiC (moissanite, P63mc): refractive index 2.812 (single crystal, at 416 nm, along c).", "Measured on SiC (moissanite, P63mc): size of the birefringence 0.043 (synthetic).", "Measured on SiC (phase not stated): size of the birefringence 0.043 (single crystal, at 589 nm)."], "structure": {"cell": {"a": 3.078, "c": 45.335}, "sites": [["Si", "1a", 0, 0, 0], ["Si", "1a", 0, 0, 0.1111], ["Si", "1a", 0, 0, 0.2223], ["Si", "1a", 0, 0, 0.3334], ["Si", "1a", 0, 0, 0.4445], ["Si", "1a", 0, 0, 0.5556], ["Si", "1a", 0, 0, 0.6668], ["Si", "1a", 0, 0, 0.7779], ["Si", "1b", "1/3", "2/3", 0.0556], ["Si", "1b", "1/3", "2/3", 0.2778], ["Si", "1b", "1/3", "2/3", 0.5001], ["Si", "1b", "1/3", "2/3", 0.7224], ["Si", "1b", "1/3", "2/3", 0.889], ["Si", "1c", "2/3", "1/3", 0.1667], ["Si", "1c", "2/3", "1/3", 0.389], ["Si", "1c", "2/3", "1/3", 0.6112], ["Si", "1c", "2/3", "1/3", 0.8334], ["Si", "1c", "2/3", "1/3", 0.9445], ["C", "1a", 0, 0, 0.0417], ["C", "1a", 0, 0, 0.1528], ["C", "1a", 0, 0, 0.2639], ["C", "1a", 0, 0, 0.375], ["C", "1a", 0, 0, 0.4862], ["C", "1a", 0, 0, 0.5973], ["C", "1a", 0, 0, 0.7084], ["C", "1a", 0, 0, 0.8196], ["C", "1b", "1/3", "2/3", 0.0974], ["C", "1b", "1/3", "2/3", 0.3196], ["C", "1b", "1/3", "2/3", 0.5419], ["C", "1b", "1/3", "2/3", 0.7641], ["C", "1b", "1/3", "2/3", 0.9308], ["C", "1c", "2/3", "1/3", 0.2085], ["C", "1c", "2/3", "1/3", 0.4308], ["C", "1c", "2/3", "1/3", 0.653], ["C", "1c", "2/3", "1/3", 0.8751], ["C", "1c", "2/3", "1/3", 0.9862]], "relaxed_in": "r²SCAN", "starting_structure": "a calculated one from the Materials Project"}, "ground_state": {"method": "r²SCAN", "program": "our DFT code", "energy_above_hull_meV_per_atom": 0, "magnetic_order": "none"}, "notes_on_the_results": {"notes": ["Every transition is moved up by 0.58 eV, which makes the least direct gap 4.12 eV, as in HSE06. The band gap in HSE06 is 2.89 eV, and without phonons nothing is absorbed between the two.", "The transition across r²SCAN's least direct gap, at M, is weak: its Kane energy 2|p|²/m is 0.02 eV, as a mean over polarisations (0.03 across c and 0.00 along c). The first transition at that point whose mean Kane energy is 1 eV or more lies 0.77 eV higher.", "Direct absorption that is under 1 per μm, but can still matter in a thick piece, begins at the least direct gap of 4.12 eV.", "Some polarisation reaches 1 per μm at 4.70 eV, and at 4.79 eV all of them do, a spread of 0.09 eV. By axis, it is first reached at 4.79 eV across c and 4.70 eV along c.", "Up to 11 eV, the mean ε₂, smoothed, has a peak of 17 at 8.1 eV.", "Sunlight (AM1.5G) offers 2.5 mA/cm² above the band gap of 2.89 eV, of which a film 500 nm thick on a mirror, with no reflection at its front, absorbs 0.0 by direct transitions. With only the radiative loss of a perfect absorber with that gap, a film's efficiency would be 0.0%. With so indirect a gap a real film also absorbs with a phonon's help, as silicon does, and could be far more efficient.", "The remaining notes are on the crystal's structure and ground state.", "Another structure of this formula is level with the crystal within the error of its estimate. The estimate rests on a stored DFT result in VASP's r²SCAN, shifted by a fit to the scale of our DFT code's r²SCAN. Only the shift depends on a structure that a learned potential relaxed."]}, "run_times": {"this_property": ["Our DFT code, HSE06 single point (36 atoms, 64 k-points): 38 s on 16 vCPUs (AMD EPYC).", "Our DFT code, r²SCAN single point with independent-particle optics (36 atoms, 81 k-points, 89 empty bands): 12 min on 4 vCPUs (AMD EPYC).", "Our DFT code, r²SCAN single point with independent-particle optics (36 atoms, 81 k-points, 1 k-point for the optics, 56 empty bands): 11 s on 16 vCPUs (AMD EPYC).", "Together these used 62 vCPU-minutes."]}}